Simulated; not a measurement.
{"formula": "CeSc(BO3)2", "space_group": "R-3", "property": "refractive index and optical absorption", "method": {"name": "r²SCAN+U by independent particles, moved to HSE06's gap, without excitons, local fields, phonons or spin–orbit coupling", "program": "dft", "known_error": "We have no test on magnets, and in our tests on 54 other crystals with direct gaps over 1.2 eV, it missed the refractive index measured below the gap by 3% on average."}, "notes": ["Spin–orbit coupling, which is left out, splits a partly filled f shell, and may change the gap and this spectrum markedly.", "The onsets share the error of HSE06's gap. We have no test on such magnets, and in our tests on 44 magnetic insulators of 3d metals HSE06 missed the measured gap by 0.7 eV on average.", "The remaining notes are on the crystal's structure and ground state.", "In our tests on UO₂, CeO₂ and CeF₃, the gap in r²SCAN+U was about 1 to 3 eV too narrow (against the measured gaps in Chen and Kaltsoyannis, J. Phys. Chem. C 126, 11426, 2022; Lukens et al., Chemical Science, 2023; and Itoh et al., Journal of Luminescence, 2009).", "r²SCAN+U can choose the wrong magnetic order, or give one to a crystal that really has none."], "caution": "Some of these results are doubtful; see the notes after them.", "values": {"refractive_index_at_long_wavelengths": 1.75, "electronic_permittivity": 3.05, "refractive_index_at_589_nm": 1.76, "refractive_index_at_589_nm_by_polarisation": {"across c": 1.78, "along c": 1.73}, "birefringence_at_long_wavelengths": 0.054, "birefringence_at_589_nm": 0.056, "abbe_number": 67, "onset_of_direct_absorption_at_1_per_μm_eV": 6.27, "onset_above_band_gap_eV": 1.58, "onset_of_direct_absorption_at_10_per_μm_eV": 7.45, "direct_absorption_at_589_nm_per_μm": 0, "efficiency_of_an_ideal_solar_cell_0.5_μm_thick_by_direct_absorption_percent": 0.0}, "structure": {"cell": {"a": 4.96, "c": 16.428}, "sites": [["Ce", "3a", 0, 0, 0], ["Sc", "3b", 0, 0, 0.5], ["B", "6c", 0, 0, 0.2418], ["O", "18f", 0.0386, 0.2947, 0.2438]], "relaxed_in": "r²SCAN+U (U = 1 eV on Ce)", "starting_structure": "a calculated one from the Alexandria database"}, "ground_state": {"method": "r²SCAN+U", "program": "dft", "energy_above_hull_meV_per_atom": 7, "magnetic_order": "ferromagnetic", "kind_of_order_is_decided_in_this_method": false}, "notes_on_the_results": {"notes": ["Every transition is moved up by 2.59 eV, which makes the least direct gap 4.68 eV, as in HSE06. That is also its band gap.", "The transition across r²SCAN+U's least direct gap, at Γ, is forbidden or nearly so: its Kane energy 2|p|²/m is under 0.01 eV. No transition at that point up to 3.0 eV higher has a mean Kane energy of 1 eV.", "Direct absorption that is under 1 per μm, but can still matter in a thick piece, begins at the least direct gap of 4.68 eV.", "Some polarisation reaches 1 per μm at 5.43 eV, but from 5.46 to 5.94 eV none does, and only at 6.38 eV do they all. By axis, it is first reached at 6.24 eV across c and 5.43 eV along c. In between, the strongest absorption falls back to 0.12 per μm, at 5.53 eV.", "Up to 12 eV, the mean ε₂, smoothed by 0.1 eV, has peaks of 0.33 at 6.8 eV, 0.47 at 7.5 eV, 3.9 at 9.5 eV and 3.8 at 10.4 eV.", "The shift exceeds the gap that it corrects, so the strength of the absorption near the edge is uncertain. Where that absorption is strong, the index is uncertain too, even at long wavelengths. In a magnet one shift for all transitions is crude, and those within an ion's own shell, which colour many such crystals, are missing. r²SCAN+U misplaces the f levels of Ce, so the transitions from or to them are unreliable.", "A weaker band lies below the main absorption, and the onset at 1 per μm may be either's.", "The remaining notes are on the crystal's structure and ground state.", "The magnetic order is undecided, since the lowest states are too close to rank with confidence.", "The gap depends on the order: in r²SCAN+U and on the same k-points, another state, with opposed spins and no net moment, has a gap that is 0.06 eV wider."]}, "run_times": {"this_property": ["HSE06 single point with band energies (10 atoms, 81 k-points, bands at 3 k-points, spin-polarised): 3.0 min on 16 vCPUs (Intel Xeon).", "r²SCAN+U single point with independent-particle optics, 2 runs (10 atoms, 400 k-points, spin-polarised): 21 s (1 k-point for the optics, 32 empty bands) and 1.9 min (45 empty bands, k·p interpolation between the k-points) on 16 vCPUs (Intel Xeon).", "Together these used 83 vCPU-minutes."]}}